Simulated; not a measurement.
{"property": "migration barrier of a dopant or an impurity", "host": "SnO2", "host_structure": "rutile", "guest": "H", "defect": "interstitial H", "charge": 1, "unpaired_electrons": 0, "choice_of_charge": "A rough first look in r²SCAN tried the charges +1 and −1, and set aside −1, for which it had no lowest form that held its carriers. This one was taken as the only one left. It needn't be the stable one at a given Fermi level.", "definition": "The highest point of the lowest path that was found on which the guest can travel without end in at least one direction, counted from the defect's lowest form (a form is a relaxed local minimum), at a fixed charge and spin. As for diffusion in equilibrium, the path needn't pass through that form, though a guest that starts there has to get out of it first. The guest may take a host atom's site while that atom stays beside it (within 3.3 Å for the lowest form, unless the path has a lower one, and about 4.7 Å on the way, or 0.3 Å more in the larger cell). It leaves out the energy to form the defect, and any trapping at others.", "method": "Plane-wave PAW DFT in our DFT code, on the host's r²SCAN lattice, with the supercell fixed and all atoms free. Forms were relaxed from many starts and joined by climbing-image elastic bands, in r²SCAN at 420 eV, in 72 sites with one mean-value k-point. The search then went on from its low forms and hops in 270 sites with one mean-value k-point. In all it took 69 relaxations and 39 bands in r²SCAN. r²SCAN's barrier is from single points on the deciding structures, at 520 eV with 2×2×2 k-points. HSE06's adds to each of those the change from r²SCAN to HSE06 in the 72-site cell, where both relaxed the forms and the bands. HSE06 had no search of its own. The barrier has no spin polarisation. Single points at 420 eV, with the searches' k-points, then tested the lowest form and the highest saddle against r²SCAN's triplet and, if that lay under 2.5 eV above, against a start with opposite spins. Warnings about magnetism can come from those. A charged cell has a uniform background, and no correction, which would nearly cancel in a barrier. There is no zero-point, thermal, spin–orbit or added dispersion term.", "known_errors": "Against measured barriers of interstitials, r²SCAN missed 13 in covalent semiconductors, mostly silicon, by 0.11 eV on average (at worst 0.75 too low); 5 of H, Li and He in TiO₂, SnO₂ and In₂O₃ by 0.42 eV on average (at worst 1.15 too low); and 10 loosely measured ones, most in nitrides, by 0.43 eV on average (at worst 1.15 too low). HSE06 did about as well. None was of a halogen or in HfO₂, ZrO₂ or Al₂O₃, and a measured barrier can include trapping or be along a harder direction. The search can miss a lower form or path. A second one, with other random starts and twice the effort, moved 3 of 97 barriers by over 0.1 eV. VASP, on the same structures, came within 0.02 eV of 18 r²SCAN barriers of closed-shell defects in hosts with a gap, on average, and 0.11 at worst.", "migration_barrier_eV": {"r2SCAN": 0.76, "HSE06": 0.79}, "r2SCAN_barrier_is_for_travel": "along [0 0 1]", "directions": {"about": "These are r²SCAN's as relaxed, and those by extent count from form A. Directions and planes are in the conventional cell, and stand for their equivalents, which together may span more dimensions than one path does. All but the lowest had a lighter search, and so are upper bounds.", "r2SCAN_barriers_by_extent_of_travel_eV": {"along [0 0 1]": 0.75, "in all three dimensions": 1.4}}, "path": {"about": "Structures and energies here are r²SCAN's as relaxed, before the final single points, and energies count from form A. A letter stands for all of a form's copies by symmetry, and a hop may be taken either way. Up to five of the lowest forms are listed, with those on the path. Other atoms than those named may lie well off their sites.", "forms": {"A": {"r2SCAN_energy_eV": 0.0, "is": "H between the sites. Nearest to the guest are 1 O at 0.98 Å."}}, "hops": [{"hop": 1, "between": ["A", "A"], "largest_moves": "H by 1.8 Å", "r2SCAN_energies_along_it_eV": [0.0, 0.2, 0.75, 0.19, 0.0], "is_the_highest": true}], "a_sequence_of_hops_that_repeats": [1], "at_the_highest_saddle": "Nearest to the guest are 2 O at 1.23 to 1.29 Å."}, "r2SCAN_as_relaxed_by_sites_in_the_supercell_eV": {"72": 0.76, "270": 0.76, "72, for the larger cell's form and saddle": 0.75}, "structures": {"about": "The cells are the host's r²SCAN ones. The atoms are those within 4.5 Å of the guest, in Å from it, as r²SCAN relaxed them. The saddle needn't lie beside the lowest form.", "space_group": "P4_2/mnm (136)", "conventional_cell_ang": [[4.76, 0.0, 0.0], [0.0, 4.76, 0.0], [0.0, 0.0, 3.2]], "supercell_ang": [[14.28, 0.0, 0.0], [0.0, 14.28, 0.0], [0.0, 0.0, 16.002]], "lowest_form": ["H 0.00 0.00 0.00", "O 0.77 -0.62 0.00", "O -1.83 1.02 0.00", "O 0.45 1.63 -1.58", "O 0.45 1.63 1.58", "Sn -0.57 -2.36 0.00", "O -1.41 -1.32 -1.58", "O -1.41 -1.32 1.58", "Sn 1.96 0.24 -1.66", "Sn 1.96 0.24 1.66", "Sn -0.49 2.62 0.00", "O 2.82 1.07 0.00", "Sn -2.86 0.16 1.60", "Sn -2.86 0.16 -1.60", "O 0.97 -0.73 -3.19", "O 0.97 -0.73 3.19", "O 0.46 -3.12 1.58", "O 0.46 -3.12 -1.59", "O -3.78 -0.75 0.00", "O -1.92 1.08 3.19", "O -1.92 1.08 -3.19", "O 3.30 -1.29 1.58", "O 3.30 -1.29 -1.58", "Sn -0.48 -2.21 3.20", "Sn -0.48 -2.21 -3.20", "O -1.42 3.47 1.61", "O -1.42 3.47 -1.61", "Sn -0.48 2.55 3.20", "Sn -0.48 2.55 -3.21", "O 0.98 4.03 0.00", "O -1.99 -3.74 0.00", "O 2.84 1.11 -3.25", "O 2.84 1.11 3.25"], "highest_saddle": ["H 0.00 0.00 0.00", "O -0.15 -0.99 0.71", "O -0.59 0.96 -0.62", "Sn -1.90 0.25 0.93", "O 2.15 -0.69 -0.75", "Sn 0.74 -2.21 -0.79", "O 1.62 1.70 0.87", "O -0.23 -1.24 -2.34", "O -2.65 -0.67 -0.72", "O -0.82 1.15 2.45", "Sn 0.73 2.64 -0.73", "Sn -1.69 0.20 -2.33", "Sn 3.09 0.25 0.86", "O 1.61 1.69 -2.33", "Sn 0.71 -2.11 2.46", "O 2.14 -0.67 2.45", "O 1.59 -3.05 0.86", "O -0.26 3.51 0.85", "Sn 0.67 2.61 2.46", "O -2.64 -0.72 2.51", "O -0.77 -3.58 -0.74", "O -3.20 1.75 0.87", "Sn 3.07 0.24 -2.34", "O -0.76 1.14 -3.91", "O -0.27 3.49 -2.30", "O -3.10 1.71 -2.29", "O -0.23 -1.19 4.04", "O 3.99 1.17 -0.74", "O 1.63 -3.09 -2.39", "O -0.79 -3.52 2.43", "Sn -1.70 0.26 4.09", "O -3.15 -3.05 0.86"]}, "warnings_in_any_run_including_those_set_aside": {"cutoff_below_recommended": "The cutoff of 420 eV is below the recommended 500 eV.", "lost_moment": "An atom or the cell lost its initial magnetic moment."}, "run_times": ["a first look at one charge, with several r²SCAN relaxations side by side, in our DFT code (73 atoms): 130 s on 16 vCPUs (AMD EPYC).", "a stretch of the search, which is many r²SCAN relaxations and elastic bands, in our DFT code, 2 runs (73 to 271 atoms): 2,299 to 2,367 s each on 16 vCPUs (AMD EPYC).", "r²SCAN single point, in our DFT code, 2 runs (73 atoms): 13 to 14 s each on 16 vCPUs (AMD EPYC).", "r²SCAN single point, at the higher cutoff and on the finer mesh, in our DFT code, 2 runs (271 atoms): 312 to 359 s each on 16 vCPUs (AMD EPYC).", "relaxations in r²SCAN and then in HSE06, in our DFT code (73 atoms): 65 s on 16 vCPUs (AMD EPYC).", "elastic bands in r²SCAN and then in HSE06, with their ends' relaxations, in our DFT code (73 atoms): 220 s on 16 vCPUs (AMD EPYC).", "HSE06 single point, in our DFT code (73 atoms): 37 s on 16 vCPUs (AMD EPYC).", "r²SCAN single points that test a closed shell against spin-polarised states, in our DFT code, 3 runs (73 to 271 atoms): 37 to 714 s each on 16 vCPUs (AMD EPYC)."]}